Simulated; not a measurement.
{"formula": "SnS2", "space_group": "R-3m", "property": "point defect", "of": {"defect": "Cl on S's site", "site": ["S", "6c", 0, 0, 0.3606]}, "method": {"name": "r²SCAN+rVV10 supercell at one k-point, searched from several starting structures in PBEsol, corrected for its size, and set against HSE06's band edges", "program": "VASP 6.6.1, with our DFT code for the band edges and the permittivity, and pydefect 0.10.1 for the correction", "known_error": "Twenty donors' levels were 0.15 eV from measured ones on average, but the seven deeper than 0.1 eV were 0.4 off and the worst 1.4; formation energies were 0.5 eV off for Schottky and Frenkel pairs, nearly all in halides, and a like calculation of neutral oxygen vacancies was 0.8 eV off."}, "notes": ["Only the nearest neighbours are listed, so longer bonds may be left out.", "The remaining notes are on the crystal's structure and ground state.", "The gap in r²SCAN+rVV10 is typically 20 to 30% too narrow, by our tests."], "caution": "Some of these results are doubtful; see the notes after them.", "values": {"host_band_gap_eV": 2.27, "stable_charges": [1, 0], "further_charges_may_be_stable": true, "transition_levels": [{"charges": "+1/0", "above_valence_band_eV": null, "below_conduction_band_eV": null}], "formation_energy_with_fermi_level_at_valence_band_top_eV": {"+1": -1.14, "0": null}, "formation_energy_with_fermi_level_in_mid_gap_eV": 0.0, "growth_for_these_energies": {"favours_the_defect": "most", "chemical_potentials_from_elements_at_0_K_eV": {"Cl": -1.56, "S": -0.52}, "in_equilibrium_with": ["solid SnCl₂ from the Materials Project"]}, "unpaired_electrons": {"+1": 0, "0": 1}}, "structure": {"cell": {"a": 3.661, "c": 53.699}, "sites": [["Sn", "3a", 0, 0, 0], ["Sn", "6c", 0, 0, 0.4445], ["S", "6c", 0, 0, 0.1385], ["S", "6c", 0, 0, 0.2494], ["S", "6c", 0, 0, 0.3606]], "relaxed_in": "r²SCAN+rVV10", "starting_structure": "a calculated one from the Materials Cloud three-dimensional crystals database, as copied in the data set Massive Atomic Diversity"}, "ground_state": {"method": "r²SCAN+rVV10", "program": "our DFT code", "energy_above_hull_meV_per_atom": 0, "magnetic_order": "none"}, "notes_on_the_results": {"notes": ["Charges from +1 to −1 were calculated, in a supercell of 63 atoms whose images lie 9.7 Å apart. There, at one mean-value k-point, away from Γ, VASP relaxed twelve defect structures with PBEsol, and then, with r²SCAN+rVV10, the best at each charge that the defect held. A relaxation stops, often at its first step in the second functional, once it is predicted to gain under 4 meV more in the first or 8 meV in the second, and that gain is counted. One that runs out of steps may have up to 50 meV left. The size correction (after Kumagai and Oba) uses a static permittivity of 5.6 to 16.9 by axis. Of three sites it is on the one that is lowest at a charge of +1, by 0.01 and 0.01 eV in PBEsol. Its other charges were started only there, and on another site its levels may differ.", "Aligned by the mean electrostatic potential, HSE06's valence-band top lies 0.39 eV below r²SCAN+rVV10's, and its conduction-band bottom 0.19 eV above r²SCAN+rVV10's, whose gap is 1.69 eV with the supercell's settings. These values leave out spin–orbit coupling, which hardly changes the ground state's gap. Unless it is said below, a deep level stays put while those edges move, so its depth changes by that edge's shift.", "It isn't known whether the defect can turn negative.", "At a charge of +1, it has 3 Sn at 2.72 to 2.75 Å, where S had 3 Sn at 2.57 Å. At a charge of 0 the defect has the localised electron. 28% of its orbital is on one Sn, with 30% in all on four S nearby. The Sn's 5 bonds to S, of 2.51 to 2.56 Å, lengthen by between 0.03 and 0.08 Å, and its bond to Cl, of 2.72 Å, lengthens by 0.12 Å.", "The following capture's numbers are only for information, and aren't settled, since the energy of one of its two charges isn't. At a charge of 0 the defect can capture a hole from the valence-band top, which frees 1.84 eV. The atoms then move, by 2.0 amu^½ Å in mass-weighted distance, and give 0.34 eV to phonons, so the emission peaks at 1.50 eV. Of that relaxation, 0.16 eV is the correction for the cell's size, mostly for the ions' polarisation beyond it. The motion and its forces are only those within the cell. By the forces that set off that motion, the phonons' mean energy is 32 meV, and so the Huang–Rhys factor is 11. That makes the band 0.25 eV wide at half its height in the cold, and 0.33 eV at 300 K. The two states' parabolas cross 1.7 eV up, which is the classical barrier to capture without light. Any error in HSE06's gap passes into these energies.", "At a charge of −1 the extra electrons spread widely from each of the search's usual starting structures that settled in PBEsol, whose conduction band lies too low. So four distorted starting structures were relaxed again at a k-point where that band lies 0.60 eV higher. None gave a settled structure with those electrons localised in the gap. A DX centre isn't ruled out.", "At a charge of 0 the electron is loosely trapped. In our tests such ones came out up to 1.1 eV deeper than in HSE06, so that charge's energy and levels aren't settled.", "These numbers aren't settled, and are only for information. With the Fermi level at the valence-band top, the formation energy came out at 0.70 eV at a charge of 0. A localised carrier's energy is from an orbital of the distorted cell without it, and moves with its band edge from r²SCAN to HSE06. Counted from the valence-band top, the runs put the level (+1/0) at 1.84 eV.", "Cl₂ is taken as no richer than at 1000 K and 1 bar, and all else is at 0 K. With the Fermi level less than 1.14 eV above the valence-band top its energy is below zero, so it would form until it had pushed the Fermi level back."]}, "run_times": {"this_property": ["Our DFT code, r²SCAN single point, 2 runs (9 atoms): 4 s (49 k-points) and 8 s (200 k-points) on 4 vCPUs (AMD EPYC).", "Our DFT code, r²SCAN single point with band energies, 3 runs (9 atoms): from 6 s (49 k-points, bands at 28 k-points) to 8 s (49 k-points, bands at 39 k-points) on 4 vCPUs (AMD EPYC), summing to 21 s.", "Our DFT code, HSE06 single point with band energies (9 atoms, 49 k-points, bands at 2 k-points): 26 s on 16 vCPUs (AMD EPYC).", "Our DFT code, r²SCAN DFPT Γ-point phonons, permittivity and Born charges with their ground state (9 atoms, 100 k-points, further k-points of its own for the field's response): 23 s on 16 vCPUs (AMD EPYC).", "pydefect, finite-size charge corrections, 18 runs: 3 to 5 s each on 4 vCPUs, summing to 66 s.", "Its runs, timed or not, include those on the perfect crystal, and any on an element, but not those behind its hull of competing phases."]}}